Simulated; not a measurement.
{"formula": "BaLa2Ni", "space_group": "R3m", "property": "magnetic moments under pressure", "method": {"name": "r²SCAN, from cells of slightly less and more volume with the shape and atoms relaxed, at 0 K", "program": "dft", "known_error": "In our tests of r²SCAN on three strongly magnetic metals, the net moment's fall with pressure was within 12% of the measured one in two of them, but three times too small in YFe₂, and in 29 crystals whose d ln m/d ln V was 1 or more, another meta-GGA found no magnetic order in half, and typically differed by a factor of two in the rest."}, "caution": "Some of these results are doubtful; see the notes after them.", "values": {"log_moment_slope_with_log_volume": -0.23, "hydrostatic_bulk_modulus_GPa": 18.8}, "structure": {"cell": {"a": 4.237, "c": 29.921}, "sites": [["Ba", "3a", 0, 0, 0], ["La", "3a", 0, 0, 0.2177], ["La", "3a", 0, 0, 0.4532], ["Ni", "3a", 0, 0, 0.8364]], "relaxed_in": "r²SCAN", "starting_structure": "a calculated one from the Alexandria database"}, "ground_state": {"method": "r²SCAN", "program": "dft", "energy_above_hull_meV_per_atom": 79, "magnetic_order": "ferromagnetic", "kind_of_order_is_decided_in_this_method": false}, "notes_on_the_results": {"notes": ["With 2% less and more volume (steps of 0.02 in ln V), and the shape and atoms relaxed, in the same magnetic order, the pressure changes by +0.39 and −0.36 GPa, which is a bulk modulus of 18.8 GPa. Each 1% of volume changes a by 0.25% and c by 0.49%.", "The integral of the spin density's size, which is 0.33 μB per atom, changes by +0.32% when squeezed and by −0.59% when stretched, so d ln m/d ln V is −0.23. The net moment changes by +0.007 and −0.006 μB per formula unit.", "In this method a strain lowers the structure's energy, so it is mechanically unstable, and these results are for it with its symmetry kept.", "The remaining notes are on the crystal's structure and ground state.", "The magnetic order is undecided, since a rougher run with opposed spins, which are slight within the atomic spheres, ended near or below parallel spins and wasn't followed up. DFT often gives a metal weak moments that the real one lacks, so this one's may not be real."]}, "run_times": {"this_property": ["r²SCAN relaxation in a fixed cell, 12 runs (4 atoms, 1,728 k-points, spin-polarised): from 44 s (1 step) to 3.0 min (3 steps) on 16 vCPUs, summing to 22 min."]}}